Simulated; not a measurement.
{"step": "HfCl* → Hf* + Cl*", "face": "HfN(100)", "about": "Part of a network of reactions for the thermal atomic layer deposition of HfN on itself. The slab was cut from the crystal at rev-vdW-DF2's lattice (a = 4.529 Å), and is 6.9 Å thick, with its lowest 50% of atoms held and Hf and N outermost. In rev-vdW-DF2 it had the lowest surface energy of 6 endings with the film's own formula, of 6 low-index faces that aren't polar, each in its smallest cell. In rev-vdW-DF2's tests of this slab with Cl, CO and an adatom, a finer k-mesh than the energies' moved an energy of adsorption by up to 0.02 eV (1.1%), a wider cell (where the site was the same) by 0.01 eV (0.6%), and more held layers by 0.07 eV (3.0%), where the percentages are of those energies' mean size. Its low work function can bring the program's warning of density in the vacuum, but 7.5 Å more vacuum moved the energies of NH₃, NH₂ and Br by at most 0.001 eV (0.1% of their binding). Vibrations are taken on a rigid slab, so by the reduced mass the stretch of a bond to one of its N, other than H's, can be a quarter or more too low.", "method": "Plane-wave PAW DFT in our DFT code. rev-vdW-DF2 made the structures and vibrations, from starts that learned potentials proposed, and r²SCAN+rVV10, optB88-vdW and RPBE are single points on those structures. optB88-vdW is close kin to rev-vdW-DF2, so their agreement shows little, and RPBE has no dispersion, so it binds large fragments too weakly. A star marks what is adsorbed. Each fragment is alone in its cell on a clean face, where a film that grows is crowded and rough. Energies are electronic, with no zero-point energy unless they say so. The slab is Hf40N40, with its lowest 40 atoms held, in a cell of 1.03 nm² by 22.5 Å, with a dipole correction. Its k-mesh is 2×2 shifted for structures and 3×3 for energies, which are extrapolated from a Gaussian smearing of 0.2 eV. Each energy had a search for lower electronic states. rev-vdW-DF2's also tested for a magnet, and the other methods have spin only where it found one. Wavenumbers are with the slab held still, so by the reduced mass the stretch of a bond to one of its atoms is too low, by up to about half where that atom is much the lighter. Reactants and products are each at their lowest found, and apart, from runs that aren't among those timed here. Atoms count as bonded within 1.22 times the sum of their covalent radii plus 0.1 Å, and hollows of different stacking aren't told apart.", "search": "The learned potential PET-MAD began 18 scans and 40 guesses with the bonds half made, and refined the lowest, which it also tried at 24 other places. Another learned potential climbed from 32 copies of the lowest tops. DFT tried 1 of the lowest paths, and a lower one may exist. Moves between sites and conformers are taken to be faster than the step. One calculator jumped between all these structures, which is the likely cause of any warning on its trajectory's energy.", "known_errors": ["Against 15 barriers of small molecules on Ru, Rh, Ir and NiAl, derived from measurements (three are those of functionals that match molecular beams, one of them RPBE), the mean absolute error was 0.41 eV (46% of the mean size) in rev-vdW-DF2, 0.50 (55%) in r²SCAN+rVV10, 0.35 (39%) in optB88-vdW and 0.16 (18%) in RPBE. On average rev-vdW-DF2 put the 7 from the gas 0.56 eV (77%) too low, the 5 splittings on the surface 0.29 eV (31%) too low and the 3 recombinations 0.28 eV (22%) too high. In rev-vdW-DF2, 29 differences between them of over 0.2 eV (0.87 on average) were 58% off, and 86% had the right sign. So rev-vdW-DF2 missed our pass mark (0.2 eV and 25%, with differences under 50% off and 85% right in sign). RPBE met it. Trends between faces are barely tested. No measured case had a halogen, a precursor or a large ligand, or was on Mo or a silicide.", "In all 26 whole reactions that were checked against tabulated enthalpies (of metal halides, carbonyls and RuO₄), all four methods put the way from the gaseous precursor to the film too far uphill, by a mean 1.6 to 1.9 eV a molecule (47% to 57% of the mean size). Their spread doesn't show this error, and how it's shared among the steps is unknown.", "A random 162 steps were searched again on PET-MAD alone, about three times as hard and from another seed. In rev-vdW-DF2 its top was over 0.1 eV lower (about 14% of a typical barrier) in 24, and that much higher in 11. Only 10 of the lower ones were converged saddles that lead to the products, and those were at most 0.5 eV lower.", "As a test of the program alone, VASP made r²SCAN+rVV10 single points on the same structures for 1099 steps of smaller fragments without spin. Its barriers differed from our DFT code's by a mean 0.004 eV (0.6% of their mean size), and by at most 0.03."], "outcome": "The top is a saddle that was converged on DFT's forces, with a negative curvature along its mode. DFT relaxations from its two sides gave the structures before and after it. Those could stop at 0.05 eV/Å, so either may be a shelf and no true minimum.", "top_above_the_reactants_eV": {"rev-vdW-DF2": 0.78, "r²SCAN+rVV10": 0.81, "optB88-vdW": 0.73, "RPBE": 0.8, "range": "0.08 eV, 10% of their mean size (0.08 eV without RPBE)"}, "reaction_energy_eV": {"rev-vdW-DF2": 0.58, "r²SCAN+rVV10": 0.54, "optB88-vdW": 0.52, "RPBE": 0.47, "range": "0.11 eV, 21% of their mean size (0.06 eV without RPBE)", "signs": "agree"}, "rates": {"about": "By transition-state theory, at kT/h over the highest in free energy of the top and the two sides, with no tunnelling, diffusion or count of equivalent paths. Where two fragments meet, a constant is per site, and is to be multiplied by both coverages. The adsorbate's atoms vibrate harmonically on a rigid slab, with imaginary modes and those under 50 cm⁻¹ raised to that, which understates the entropy of what is loosely bound.", "°C": [200, 300, 400], "forward": {"rev-vdW-DF2_zero_point_change_to_the_top_eV": -0.01, "rev-vdW-DF2_prefactor_over_the_top_at_300_°C_per_s": "3.1e+12", "log10_rate_constant_per_s": {"rev-vdW-DF2": [4.3, 5.8, 6.8], "r²SCAN+rVV10": [4.0, 5.5, 6.6], "optB88-vdW": [4.8, 6.2, 7.1], "RPBE": [4.1, 5.6, 6.6], "range": [0.8, 0.7, 0.5], "range_without_RPBE": [0.8, 0.7, 0.5]}}, "backward": {"rev-vdW-DF2_zero_point_change_to_the_top_eV": 0.0, "rev-vdW-DF2_prefactor_over_the_top_at_300_°C_per_s": "1.3e+12", "log10_rate_constant_per_s": {"rev-vdW-DF2": [10.1, 10.5, 10.7], "r²SCAN+rVV10": [9.3, 9.8, 10.2], "optB88-vdW": [9.9, 10.3, 10.6], "RPBE": [8.6, 9.3, 9.7], "range": [1.5, 1.2, 1.0], "range_without_RPBE": [0.8, 0.7, 0.5]}}}, "in_rev-vdW-DF2": {"apart": {"HfCl*": "Hf to 4 Hf and 1 N; Cl to 1 Hf", "Hf*": "Hf to 4 Hf and 1 N", "Cl*": "Cl to 1 Hf"}, "along_the_path": {"before": {"eV_against_the_top_on_the_structures_mesh": -0.75, "parting_Hf1–Cl2_Å": 2.48, "bonded": "Hf to 4 Hf and 1 N; Cl to 1 Hf"}, "top": {"eV_against_the_top_on_the_structures_mesh": 0.0, "parting_Hf1–Cl2_Å": 3.58, "bonded": "Hf to 4 Hf and 1 N; Cl to 2 Hf"}, "after": {"eV_against_the_top_on_the_structures_mesh": -0.2, "parting_Hf1–Cl2_Å": 5.06, "bonded": "Hf to 4 Hf and 1 N; Cl to 1 Hf"}}, "at_the_top": {"bonds_to_the_slab_Å": {"Hf1–N(s)": [2.07], "Hf1–Hf(s)": [3.05, 3.06, 3.07, 3.1], "Cl2–Hf(s)": [2.75, 2.82]}, "bader_charge_e": -0.42, "bader_charges_e": {"Hf1": 0.34, "Cl2": -0.76}, "work_function_eV": {"clean": 2.87, "with_it": 3.21}, "d_band_centre_of_the_bonded_atoms_when_clean_eV": 1.44, "moment_of_the_cell_μB": 1.26, "largest_move_of_a_slab_atom_Å": 0.18, "wavenumbers_cm-1": "44i 66 71 118 149 198", "structure_Å": "Hf1 0.00 0.00 2.00; Cl2 3.52 -0.57 2.31; Hf(s) -2.08 0.98 -0.03; Hf(s) 1.02 2.01 -0.06; Hf(s) 2.08 -1.05 0.03; Hf(s) -1.02 -2.10 -0.04; N(s) -0.01 -0.05 -0.07; Hf(s) 5.01 -0.07 -0.03"}}, "run_times": ["a search for a fragment's poses with the learned potential PET-MAD (82 atoms): 126 s on 16 vCPUs (AMD EPYC).", "a search for a step's saddles with the learned potential PET-MAD (82 atoms): 365 s on 16 vCPUs (AMD EPYC).", "rev-vdW-DF2 search for a saddle and its ends in our DFT code, with the learned potential PET-MAD choosing the steps (82 atoms): 984 s on 16 vCPUs (AMD EPYC).", "rev-vdW-DF2 relaxation of a slab in our DFT code (80 atoms): 41 s on 16 vCPUs (AMD EPYC).", "rev-vdW-DF2 single point on a slab in our DFT code, with a search for lower electronic states, 3 runs (80 to 82 atoms): 29 to 684 s each on 16 vCPUs (AMD EPYC).", "r²SCAN+rVV10 single point on a slab in our DFT code, with a search for lower electronic states, 2 runs (80 to 82 atoms): 399 to 5,171 s each on 16 vCPUs (Intel Xeon).", "optB88-vdW single point on a slab in our DFT code, with a search for lower electronic states, 2 runs (80 to 82 atoms): 164 to 661 s each on 16 vCPUs (AMD EPYC, Intel Xeon).", "RPBE single point on a slab in our DFT code, with a search for lower electronic states, 2 runs (80 to 82 atoms): 51 to 718 s each on 16 vCPUs (AMD EPYC, Intel Xeon).", "searches for saddles and their ends with a learned potential, and not DFT (82 atoms): 22 s on one shared H100.", "rev-vdW-DF2 force constants of an adsorbate by finite differences in our DFT code (82 atoms): 443 s on 16 vCPUs (Intel Xeon)."]}